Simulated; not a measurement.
{"formula": "Tl2CrCl6", "space_group": "Fm-3m", "property": "magnetic ordering temperature, exchange couplings and magnons", "method": {"name": "r²SCAN linear response, with a classical Monte Carlo", "program": "The DFT code and UppASD 6.0.2"}, "notes": ["The spins are turned slightly, with all the electrons free to relax, and the energy is mapped on E = −Σ J e·e over pairs of unit vectors, so a positive J favours parallel spins.", "The response leaves out the U with which the crystal was relaxed.", "The Curie–Weiss temperature is much rougher than an ordering temperature, and can have the wrong sign where couplings compete.", "A coupling's neighbours are the number of such pairs that an atom of its first site has, on average.", "The values leave out spin–orbit coupling.", "The remaining notes are on the crystal's structure and ground state.", "r²SCAN+U+rVV10 can choose the wrong magnetic order, or give one to a crystal that really has none."], "caution": "Some of these results are doubtful; see the notes after them.", "values": {"curie_temperature_K": 227, "mean_field_temperature_K": 271, "curie_weiss_temperature_K": 271, "model_keeps_the_order": true, "magnon_bandwidth_meV": 88, "spin_wave_stiffness_meV_Å2": 650, "exchange_stiffness_pJ_per_m": 2.4, "mean_spins_with_what_they_induce_μB": {"Cr": 2.0}, "chief_couplings": [{"pair": "Cr–Cr", "distance_Å": 6.72, "neighbours": 12, "J_meV": 5.1}, {"pair": "Cr–Cr", "distance_Å": 9.5, "neighbours": 6, "J_meV": 0.53}, {"pair": "Cr–Cr", "distance_Å": 11.64, "neighbours": 24, "J_meV": 0.18}]}, "structure": {"cell": {"a": 9.503}, "sites": [["Tl", "8c", 0.25, 0.25, 0.25], ["Cr", "4a", 0, 0, 0], ["Cl", "24e", 0.2425, 0, 0]], "relaxed_in": "r²SCAN+U+rVV10 (U = 1 eV on Cr)", "starting_structure": "a calculated one from the Alexandria database"}, "ground_state": {"method": "r²SCAN+U+rVV10", "program": "dft", "energy_above_hull_meV_per_atom": 81, "magnetic_order": "ferromagnetic"}, "notes_on_the_results": {"notes": ["An oxide or a halide without a gap is often a false metal, whose couplings can be far from the real crystal's.", "In this calculation it is a metal.", "All of one atom's couplings add up to: Cr +70.1 meV. The model fades them out between 12 and 24 Å, and each sum is of the faded ones, though the chief couplings are given whole.", "In the model this order is stable against every small turn, so no spiral, canting or other order lies lower.", "The magnons are from linear spin-wave theory without anisotropy. The higher magnons would be broadened by the electrons' spin flips.", "The response is on a k-mesh of 432 points, with a smearing of 0.1 eV.", "A metal's distant couplings converge slowly. In our test on 142 metals of up to 16 atoms, by the force theorem, a k-mesh 1.5 times as fine, with the couplings faded out by 36 Å, changed the mean-field temperature by a median 1%. It changed those stiffnesses and magnon speeds that we would give as values by a median 3%, and one in ten by over 14%, and it reversed the order's stability against small turns in 9 of the metals.", "The remaining notes are on the crystal's structure and ground state.", "The Cr ions lie on a symmetry axis and, by a rough count from the net moment, may have their d level partly filled. Uniform strains that split it led to no clearly lower state, but no run started from a Jahn–Teller distortion that alternates from ion to ion. So r²SCAN+U+rVV10 could have missed a gap that needs such a distortion, or an order of the orbitals or charges.", "The crystal comes out as a metal with its U, which suits insulators: a U favours moments, and an order of charges or orbitals that would open a gap can be missed."]}, "run_times": {"this_property": ["r²SCAN single point (9 atoms, 4×4×4 k-mesh, spin-polarised, light settings): 14 s on 4 vCPUs (Intel Xeon).", "r²SCAN single point with exchange couplings (9 atoms, 432 k-points, spin-polarised): 3.5 min on 4 vCPUs (Intel Xeon).", "UppASD, classical Heisenberg Monte Carlo temperature scan with the model's ground state and spin waves (1 spin and 124 couplings per cell, supercells of some thousands of spins): 2.0 min on 2 vCPUs (AMD EPYC).", "Together these used 19 vCPU-minutes."]}}